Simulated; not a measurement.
{"formula": "Lu3Mg2MnS8", "space_group": "R-3m", "property": "plasma frequency and Fermi velocity", "method": {"name": "r²SCAN", "program": "The DFT code and BoltzTraP2 26.3.1", "known_error": "In our tests on 28 metals, its plasma frequencies missed the measured ones by 13% in the median and were mostly too high, most of all in the magnets Fe and FeSn, at 1.7 and 2.6 times the measured."}, "notes": ["BoltzTraP2 interpolated the bands from 189 irreducible k-points. The sums over the Fermi surface are at 300 K, without spin–orbit coupling. The plasma frequency is Drude's, unscreened. All electrons are taken to have one mean free path λ, which isn't calculated. Correlations that make electrons heavier are left out.", "These are the figures of the magnetic order that is given, and can change much with that order.", "The remaining notes are on the crystal's structure and ground state.", "Without a U, r²SCAN can turn an insulating sulfide or selenide with moments into a metal, as r²SCAN did GaV₄S₈ in our tests, though most such metals had no gap in HSE06 either.", "r²SCAN can give a metal moments that are too large, or that the real one lacks, and can choose the wrong order."], "caution": "Some of these results are doubtful; see the notes after them.", "values": {"plasma_frequency_eV": 0.92, "rms_fermi_velocity_1e5_m_per_s": 1.87, "resistivity_times_mean_free_path_1e-16_ohm_m2": 120, "lowest_plasma_frequency_eV": 0.84, "highest_plasma_frequency_eV": 1.05, "resistivity_times_mean_free_path_along_best_axis_1e-16_ohm_m2": 93.1, "resistivity_times_mean_free_path_along_worst_axis_1e-16_ohm_m2": 141, "spin_polarisation_of_current_percent": 100}, "structure": {"cell": {"a": 7.673, "c": 18.514}, "sites": [["Lu", "9d", 0.5, 0, 0.5], ["Mg", "6c", 0, 0, 0.375], ["Mn", "3a", 0, 0, 0], ["S", "6c", 0, 0, 0.2444], ["S", "18h", 0.1546, 0.8454, 0.0804]], "relaxed_in": "r²SCAN", "starting_structure": "a calculated one from the Materials Project"}, "ground_state": {"method": "r²SCAN", "program": "dft", "energy_above_hull_meV_per_atom": 50, "magnetic_order": "ferromagnetic"}, "notes_on_the_results": {"notes": ["The plasma frequency is 0.84 eV in the ab plane and 1.05 along c, with a root mean square of 0.92.", "The resistivity times λ is 141 × 10⁻¹⁶ Ω m² in the ab plane and 93.1 along c, with a harmonic mean of 120.", "The mean plasma frequency is 0.92 eV for the majority spin and 0.00 eV for the minority spin, which add in squares. In these sums the two spins have 0.21 and 0.00 states per eV and atom. With one relaxation time, the current's spin polarisation is 100%, in favour of the majority spin.", "In this method it has few carriers, whose number rests on a slight overlap of the bands, so these figures are only rough.", "The remaining notes are on the crystal's structure and ground state.", "The Mn ions lie on a symmetry axis and, by a rough count from the net moment, may have their d level partly filled. Uniform strains that split it led to no clearly lower state, but no run started from a Jahn–Teller distortion that alternates from ion to ion. So r²SCAN could have missed a gap that needs such a distortion, or an order of the orbitals or charges."]}, "run_times": {"this_property": ["r²SCAN single point with band energies, 5 runs (14 atoms, 8×8×8 k-mesh, spin-polarised): from 13 s (bands at 32 k-points) to 75 s (bands at 320 k-points) on 16 vCPUs, summing to 3.3 min.", "BoltzTraP2, band interpolation and Boltzmann transport, 3 runs (14 atoms, 2 bands): from 2 s (85 irreducible k-points) to 3 s (32 irreducible k-points) on 4 vCPUs (AMD EPYC), summing to 7 s.", "Together these used 54 vCPU-minutes."]}}